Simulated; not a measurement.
{"formula": "Tm2YbS4", "space_group": "Pnma", "property": "electric field gradients and quadrupole couplings", "method": {"name": "r²SCAN", "program": "our DFT code", "known_error": "In our tests on 74 crystals, none a known magnet or with a U, 83 quadrupole couplings lay typically 10% from the measured ones, but small ones can be far off, and in four salts with nearly degenerate d orbitals Fe's Mössbauer splittings were mostly 1.6 to 3 times too large."}, "notes": ["The gradients are for atoms at rest. Vzz is the tensor's principal value of largest size. A coupling is the size of eQVzz/h, for the isotope's tabulated quadrupole moment Q (Stone, IAEA, INDC(NDS)-0833, 2021). A site's number counts its element's sites in the structure's order.", "Spin–orbit coupling is left out, which can move the gradients at and beside Yb. In our tests it moved some heavy elements' by next to nothing, and Bi's in Bi₂Se₃ by over half.", "The gradients are those of the magnetic state, whose order, uneven filling of the orbitals or slight distortion can give a site a gradient or an asymmetry that the structure's symmetry forbids. Where it makes a site's atoms differ, the largest is given. An NQR line leaves out the hyperfine field of that order, which would split it.", "In our tests on five metals of lanthanides with 4f in the core, each relaxed in both codes, our DFT code's and VASP's gradients at atoms other than the lanthanide and Pt differed by up to a quarter, and small ones and their asymmetries by more.", "Any hyperfine field from the 4f moments of Tm is left out.", "The remaining notes are on the crystal's structure and ground state.", "Tm is calculated as trivalent, with its 4f electrons held in the core, so their moment and levels are left out. Its PAW file is pslibrary's, regenerated with an added f projector that was set by agreement with VASP.", "r²SCAN binds trivalent Yb too weakly, by about 0.6 eV for each Yb atom beyond its usual error, and divalent YbCl₂ by 0.4, in our tests against measurement.", "The ground state's values with spin–orbit coupling are our DFT code's without it, plus the changes that VASP finds in r²SCAN, since our DFT code can't add it with our PAW files that hold 4f electrons in the core."], "caution": "Some of these results are doubtful; see the notes after them.", "values": {"sites": {"Tm1": {"Vzz_1e21_V_per_m2": null}, "Tm2": {"Vzz_1e21_V_per_m2": null}, "Yb": {"Vzz_1e21_V_per_m2": null}, "S1": {"Vzz_1e21_V_per_m2": -1.84, "asymmetry": 0.27, "Vzz_axis": "along b", "isotope": "33S", "quadrupole_coupling_size_MHz": 3.08, "highest_NQR_line_MHz": 1.56}, "S2": {"Vzz_1e21_V_per_m2": -1.02, "asymmetry": 0.95, "Vzz_axis": "at 63° to its shortest bond (to Tm)", "isotope": "33S", "quadrupole_coupling_size_MHz": 1.72, "highest_NQR_line_MHz": 0.979}, "S3": {"Vzz_1e21_V_per_m2": -1.96, "asymmetry": 0.01, "Vzz_axis": "towards a neighbouring Tm", "isotope": "33S", "quadrupole_coupling_size_MHz": 3.29, "highest_NQR_line_MHz": 1.64}, "S4": {"Vzz_1e21_V_per_m2": -1.36, "asymmetry": 0.37, "Vzz_axis": "towards a neighbouring Yb", "isotope": "33S", "quadrupole_coupling_size_MHz": 2.29, "highest_NQR_line_MHz": 1.17}}}, "structure": {"cell": {"a": 12.743, "b": 3.817, "c": 12.891}, "sites": [["Tm", "4c", 0.1083, 0.25, 0.0813], ["Tm", "4c", 0.1465, 0.25, 0.7017], ["Yb", "4c", 0.3692, 0.25, 0.9163], ["S", "4c", 0.0331, 0.25, 0.8811], ["S", "4c", 0.2164, 0.25, 0.2632], ["S", "4c", 0.2555, 0.25, 0.5237], ["S", "4c", 0.4714, 0.25, 0.1161]], "relaxed_in": "r²SCAN", "starting_structure": "a calculated one from the Materials Project"}, "ground_state": {"method": "r²SCAN", "program": "our DFT code", "energy_above_hull_meV_per_atom": 0, "magnetic_order_without_the_4f_moments_of_Tm": "ferromagnetic", "kind_of_order_is_decided_in_this_method": false}, "notes_on_the_results": {"notes": ["In 10²¹ V/m², Vzz comes out as +6.74 (asymmetry 0.22) at Tm1 and +2.35 (asymmetry 0.51) at Tm2. That isn't given as a value, since the 4f electrons are frozen as a round shell, which leaves out their own gradient.", "In 10²¹ V/m², Vzz comes out as −3.68 (asymmetry 0.81) at Yb. That isn't given as a value, since the f shell may be partly filled, and this calculation can't be relied on for which of its orbitals are filled.", "By Löwdin's projections, S1's p orbital along the axis of Vzz holds 1.62 electrons, and the two across it 1.59 each on average; S3's p orbital along the axis of Vzz holds 1.60 electrons, and the two across it 1.57 each on average; S4's p orbital along the axis of Vzz holds 1.61 electrons, and the two across it 1.57 each on average. These counts move charge from anions to cations, so they compare only between sites with like neighbours, and to about 0.03 electron. In our tests an imbalance of under 0.2 electron followed the gradient poorly.", "Where the asymmetry is near 1, Vzz's sign and axis say little.", "The remaining notes are on the crystal's structure and ground state.", "The magnetic order is undecided, since no order with opposed spins was tried. DFT often gives a metal weak moments, outside its 4f shells, that the real one lacks, so this one's may not be real. In the real crystal, ordered 4f spins can induce such weak moments, and set their order.", "r²SCAN puts ytterbium's filled 4f states too high, which often closes a gap, and then makes its magnetic order unreliable. In that functional the crystal's electrons nearly fill whole bands, so the real one may well be a semiconductor.", "Spin–orbit coupling takes the ground state's density of states at the Fermi level from 0.34 to 0.65 per eV per atom. So large a change may come from a sharp peak, and is then unreliable.", "The moments vanish in a run with spin–orbit coupling, so the magnetic order that is given may exist only without it.", "Its moment on Yb probably comes from its 4f states lying too high, since divalent Yb has none."]}, "run_times": {"this_property": ["Our DFT code, r²SCAN single point with electric field gradients, 2 runs (28 atoms, spin-polarised): 2.5 min (162 k-points) and 2.7 min (108 k-points) on 16 vCPUs (AMD EPYC).", "Our DFT code, r²SCAN single point (28 atoms, 144 k-points, spin-polarised): 3.4 min on 16 vCPUs (AMD EPYC).", "Together these used 2.3 vCPU-hours."]}}